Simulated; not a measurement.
{"formula": "Sc2VMoO6", "space_group": "R3", "property": "relaxed structure and formation energy", "method": {"name": "r²SCAN+U (U = 1 eV on V and 2.7 eV on Mo)", "program": "our DFT code", "known_error": "On oxides and halides with a U in our tests, it missed measured formation enthalpies by 0.03 eV per atom and volumes by 1% on average. Its competing phases and elements may have used any of our builds. Put on one zero, their energies agreed within 0.13 meV per atom in nine of ten, but about one magnetic run in fifty ended in another state."}, "notes": ["A learned potential took the relaxation's first steps, and DFT finished it. No distortion of lower symmetry was looked for, except any that an order of spins or orbitals brings, so the crystal may be unstable against one.", "The hull is built from a list of measured and predicted phases of these elements, in the same method. Most of those were relaxed by a learned potential and then loosely by DFT, which in a few left the potential's cell as it was.", "The energies of the metals with a U, and of O₂, F₂ and Cl₂, each have a shift that is fitted to measured formation enthalpies.", "A label such as Sc1 counts that element's sites, in the structure's order.", "The formation energy is relative to hcp Sc (ferromagnetic in r²SCAN, unlike the real metal; the moments lower that metal by about 40 meV per Sc atom), V's fitted energy, Mo's fitted energy and O₂'s fitted energy.", "Our list of phases has no other structure of this formula, so none was compared.", "In r²SCAN+U, our DFT code puts Mo₂O₃, of which our lists have no measured sample, 0.2 eV per Mo below a mixture of Mo and MoO₂, with the metal at its fitted energy. VASP, whose U acts on other orbitals, puts it 0.1 eV above. So the energy of a reaction in which trivalent Mo changes its valence is unsure by a few tenths of an eV per Mo, which can bear on the energy above the hull. The U also works against Mo–Mo bonds, and removes the pairs of MoO₂'s measured structure.", "Its gap is called direct or indirect in the zone of the magnetic cell, which is twice as large as the crystal's primitive cell and folds its bands.", "The gap in r²SCAN+U may be too narrow, but a U on Mo or W can also open a gap in a crystal that is really a metal.", "r²SCAN+U can choose the wrong magnetic order, or give one to a crystal that really has none."], "caution": "Some of these results are doubtful; see the notes after them.", "values": {"formation_energy_eV_per_atom": -3.052, "energy_above_hull_meV_per_atom": 32, "band_gap_eV": 1.68, "gap_is_direct": false, "least_direct_gap_eV": 1.7, "density_g_per_cm3": 4.86, "volume_Å3_per_atom": 11.38, "magnetic_order": "antiferromagnetic", "kind_of_order_is_decided_in_this_method": true, "net_moment_μB_per_formula_unit": 0.0, "dimensions_of_bonding": 3, "is_polar": true, "nearest_neighbours_Å": {"V–O": 2.01, "Sc–O": 2.05, "Mo–O": 2.11}, "neighbours": {"Sc1": "6 O (3 at 2.05 and 3 at 2.22 Å) [ScO₆ octahedron, angles 79 to 105°]", "Sc2": "6 O (3 at 2.06 and 3 at 2.20 Å) [ScO₆ octahedron, angles 75 to 105°]", "V": "6 O (3 at 2.01 and 3 at 2.06 Å) [VO₆ octahedron, angles 81 to 99°]", "Mo": "6 O (3 at 2.11 and 3 at 2.15 Å) [MoO₆ octahedron, angles 82 to 100°]", "O1": "2 Sc at 2.05 and 2.20 Å, 1 V at 2.06 Å and 1 Mo at 2.11 Å", "O2": "1 V at 2.01 Å, 2 Sc at 2.06 and 2.22 Å and 1 Mo at 2.15 Å"}, "shortest_distances_of_other_pairs_Å": {"Sc–Mo": 2.92, "Sc–V": 2.93, "Sc–Sc": 3.85, "V–Mo": 3.85}, "lowest_mixture_of_other_formulas": [{"formula": "Sc2O3", "space_group": "Ia-3", "share_of_atoms": 0.5, "formation_energy_eV_per_atom": -3.946, "structure_is_from": "the Materials Project"}, {"formula": "Mo2O3", "space_group": "R-3c", "share_of_atoms": 0.25, "formation_energy_eV_per_atom": -1.926, "structure_is_by_analogy": true}, {"formula": "V2O3", "space_group": "C2/c", "share_of_atoms": 0.25, "formation_energy_eV_per_atom": -2.517, "structure_is_from": "the Materials Project"}], "energy_above_that_mixture_meV_per_atom": 32}, "structure": {"cell": {"a": 5.271, "c": 14.189}, "sites": [["Sc", "3a", 0, 0, 0], ["Sc", "3a", 0, 0, 0.499], ["V", "3a", 0, 0, 0.7058], ["Mo", "3a", 0, 0, 0.2056], ["O", "9b", -0.002, 0.7056, 0.6094], ["O", "9b", 0.033, 0.3512, 0.7732]], "relaxed_in": "r²SCAN+U (U = 1 eV on V and 2.7 eV on Mo)", "before_relaxation": {"source": "a calculated one from the Alexandria database", "space_group": "R3", "cell": {"a": 5.336, "c": 14.425}, "sites": [["Sc", "3a", 0, 0, 0], ["Sc", "3a", 0, 0, 0.4989], ["V", "3a", 0, 0, 0.7054], ["Mo", "3a", 0, 0, 0.2057], ["O", "9b", 0.0018, 0.707, 0.6092], ["O", "9b", 0.0297, 0.353, 0.7729]]}}, "notes_on_the_results": {"notes": ["Through its 6 O, Sc1 shares a face with 1 Mo, edges with 3 V, and corners with 6 Sc (Sc–O–Sc 128 to 131°) and 3 Mo. Through its 6 O, Sc2 shares a face with 1 V, edges with 3 Mo, and corners with 6 Sc (Sc–O–Sc 128 to 131°) and 3 V. Through its 6 O, V shares a face with 1 Sc, edges with 3 Sc, and corners with 3 Sc and 6 Mo. Through its 6 O, Mo shares a face with 1 Sc, edges with 3 Sc, and corners with 3 Sc and 6 V.", "Occupations of the d shells' natural orbitals, out of 1 for each spin, with U = 2.7 eV on Mo and 1 eV on V: V, majority 0.98 × 2, 0.24 × 2, 0.14 and minority 0.21 × 2, 0.10, 0.08 × 2; Mo, majority 0.97 × 2, 0.96, 0.30 × 2 and minority 0.26 × 2, 0.12, 0.11 × 2.", "The electrons with a U may settle in several states, and this is the lowest that a search found in this cell."]}, "run_times": {"relaxation_and_ground_state": ["The learned potential PET-OMat, first guess at the structure, which DFT may not use (10 atoms): 10 s on 4 vCPUs (AMD EPYC).", "Our DFT code, r²SCAN+U single point, 11 runs (spin-polarised): from 10 s (10 atoms, 98 k-points, light settings) to 36 s (10 atoms, 7×7×7 k-mesh) on 4 vCPUs (AMD EPYC), summing to 3.0 min.", "Our DFT code, r²SCAN+U single point, 6 runs (spin-polarised): from 15 s (10 atoms, 392 k-points) to 32 s (20 atoms, 196 k-points) on 16 vCPUs (AMD EPYC), summing to 2.2 min.", "Our DFT code, r²SCAN+U search for the lowest filling of the orbitals, 2 runs (spin-polarised, light settings): 9 s (20 atoms, 16 k-points) and 36 s (10 atoms, 25 k-points) on 4 vCPUs (AMD EPYC).", "Our DFT code, r²SCAN+U relaxation, 2 runs (spin-polarised): 10 s (10 atoms, 98 k-points, 6 steps) and 23 s (20 atoms, 49 k-points, 5 steps) on 16 vCPUs.", "Our DFT code, r²SCAN+U single point, 2 runs (10 atoms, 98 k-points, light settings): 10 to 24 s each on 4 vCPUs (AMD EPYC).", "Our DFT code, r²SCAN+U single point with band energies, 2 runs (20 atoms, 196 k-points, spin-polarised): 24 s (bands at 23 k-points) and 27 s (bands at 47 k-points) on 16 vCPUs (AMD EPYC).", "Together these used 75 vCPU-minutes."]}}